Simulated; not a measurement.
{"formula": "Cu2CdGeTe4", "space_group": "I-42m", "property": "Seebeck coefficient against doping and temperature", "of": {"carriers": "electrons"}, "method": {"name": "Boltzmann equation at a constant relaxation time, on HSE06's bands with spin–orbit coupling, as our own script fitted them to its levels and r²SCAN's", "program": "The DFT code and BoltzTraP2 26.3.1", "known_error": "In our tests on five undoped semimetals at 300 K, it had the wrong sign in two, and missed the measured coefficients by 8 to 79 μV/K, while it gave another, Fe₂VAl, a false gap of about 1 eV. In our tests on 16 doped crystals with gaps under 1 eV in r²SCAN, it missed 66 measured coefficients by 20 μV/K in the median, and nine in ten by under 70."}, "notes": ["BoltzTraP2 interpolated the bands from 151 k-points that symmetry leaves distinct, and misses further points near the edges by about 2 meV.", "The undoped values hang on the gap, and the coefficient above all on the assumption that electrons and holes have the same relaxation time. At 300 K they hold only for a perfect crystal, since a real one's defects can outnumber so few carriers.", "Each mass is that of one parabolic band with as many electrons and the same conductivity or Seebeck coefficient. Those are of the electrons alone, and count the undoped crystal's own among them.", "The values without an axis are for grains of all orientations side by side.", "While one sign of carrier conducts, the coefficient depends on how the relaxation time changes with energy, and not on its length. The second set of values has scattering in proportion to the density of states, which in doped crystals missed measurements by more, nearly always falling short, and sometimes had the wrong sign.", "The highest power factor is sought among the dopings of 10¹⁷ to 10²¹ per cm³ that give the coefficient the carriers' own sign, and leave the Fermi level within 0.5 eV of the gap.", "Doping only moves the Fermi level in the static crystal's bands, which is crude at 10²¹ per cm³. Phonon drag and polarons are left out, and whether the crystal can be so doped or so heated isn't calculated.", "The remaining notes are on the crystal's structure and ground state.", "r²SCAN+rVV10 puts Cu's and Ag's filled d levels too high, so such a compound's gap is typically 0.6 to 1.1 eV too narrow, and can close.", "With spin–orbit coupling a gap in r²SCAN+rVV10 is usually too narrow, so it needn't be nearer the real one than the gap without."], "caution": "Some of these results are doubtful; see the notes after them.", "structure": {"cell": {"a": 6.151, "c": 11.918}, "sites": [["Cu", "4d", 0, 0.5, 0.25], ["Cd", "2a", 0, 0, 0], ["Ge", "2b", 0, 0, 0.5], ["Te", "8i", 0.2359, 0.2359, 0.3622]], "relaxed_in": "r²SCAN+rVV10", "starting_structure": "a calculated one from the Materials Project"}, "values": {"net_doping_per_cm3": [1e+18, 1e+19, 1e+20, 1e+21], "seebeck_coefficient_microvolt_per_K": {"300 K": [-372, -188, -58, null], "600 K": [-433, -275, -112, -36], "900 K": [-162, -305, -158, -54]}, "seebeck_coefficient_with_scattering_by_density_of_states_microvolt_per_K": {"300 K": [-313, -136, -20, null], "600 K": [-384, -211, -51, 46], "900 K": [-219, -245, -84, 42]}, "seebeck_coefficient_by_axis_microvolt_per_K": {"a": {"300 K": [-376, -190, -60, null], "600 K": [-438, -278, -115, -43], "900 K": [-183, -312, -164, -62]}, "c": {"300 K": [-364, -182, -56, null], "600 K": [-421, -269, -105, -6], "900 K": [-116, -289, -144, -25]}}, "conductivity_over_relaxation_time_1e18_per_ohm_m_s": {"300 K": [0.12, 1.1, 10, null], "600 K": [0.12, 1.1, 9.4, 41], "900 K": [0.36, 1.0, 8.2, 38]}, "conductivity_over_relaxation_time_by_axis_1e18_per_ohm_m_s": {"a": {"300 K": [0.12, 1.2, 11, null], "600 K": [0.12, 1.1, 10, 49], "900 K": [0.37, 1.1, 8.8, 45]}, "c": {"300 K": [0.11, 1.1, 9.1, null], "600 K": [0.11, 0.98, 8.3, 24], "900 K": [0.34, 0.89, 7.0, 24]}}, "undoped_seebeck_coefficient_microvolt_per_K": {"300 K": -216, "600 K": -128, "900 K": -82}, "undoped_seebeck_coefficient_with_scattering_by_density_of_states_microvolt_per_K": {"300 K": -437, "600 K": -256, "900 K": -174}, "undoped_seebeck_coefficient_by_axis_microvolt_per_K": {"a": {"300 K": -254, "600 K": -154, "900 K": -105}, "c": {"300 K": -144, "600 K": -75, "900 K": -32}}, "undoped_conductivity_over_relaxation_time_1e18_per_ohm_m_s": {"300 K": 0.00012, "600 K": 0.038, "900 K": 0.34}, "undoped_conductivity_over_relaxation_time_by_axis_1e18_per_ohm_m_s": {"a": {"300 K": 0.00012, "600 K": 0.038, "900 K": 0.34}, "c": {"300 K": 0.00012, "600 K": 0.038, "900 K": 0.32}}, "undoped_carriers_of_each_sign_per_cm3": {"300 K": 620000000000000.0, "600 K": 2.2e+17, "900 K": 2.2e+18}, "fermi_level_above_the_conduction_band_bottom_eV": {"300 K": [-0.04, 0.03, 0.18, null], "600 K": [-0.15, -0.02, 0.16, 0.49], "900 K": [-0.2, -0.09, 0.12, 0.46]}, "conductivity_mass_in_electron_masses": {"300 K": [0.24, 0.25, 0.28, null], "600 K": [0.26, 0.26, 0.3, 0.69], "900 K": [0.3, 0.3, 0.34, 0.74]}, "seebeck_mass_in_electron_masses": {"300 K": [0.39, 0.4, 0.43, null], "600 K": [0.41, 0.42, 0.45, 0.6], "900 K": [0.44, 0.45, 0.47, 0.61]}, "highest_power_factor_over_relaxation_time_1e10_W_per_m_K2_s": {"300 K": 4.5, "600 K": 12, "900 K": 21}, "doping_at_that_power_factor_per_cm3": {"300 K": 2e+19, "600 K": 6e+19, "900 K": 1e+20}, "seebeck_coefficient_at_that_power_factor_microvolt_per_K": {"300 K": -127, "600 K": -139, "900 K": -146}, "gap_of_these_bands_eV": 0.48}, "ground_state": {"method": "r²SCAN+rVV10", "program": "dft", "energy_above_hull_meV_per_atom": 13, "magnetic_order": "none"}, "notes_on_the_results": {"notes": ["The bands are r²SCAN's, corrected by a fit to HSE06's own levels at 47 k-points. Near the edges the fit misses a point that is left out of it by about 6 meV, on average.", "The bands have a gap of 0.48 eV, against a gap of 0.01 eV in r²SCAN with spin–orbit coupling. HSE06 was made self-consistent on a thin k-mesh, which can widen a narrow gap by about 0.05 eV.", "Within 0.3 eV of their bottom, the conduction bands have minima at the zone-boundary point k = (0.5, 0.5, 0) (2 valleys) and at Γ (one valley, 0.05 eV higher). Here k is in the reciprocal axes of the conventional cell. Valleys with a barrier of under 15 meV between them count as one.", "The undoped crystal's own electrons and holes change the coefficient by 10 μV/K or more up to 10¹⁸ per cm³ at 600 K and up to 10¹⁹ at 900 K, and the second set's often at heavier doping and lower temperature too. Those values hang on the gap, and on giving electrons and holes the same relaxation time.", "A null Seebeck coefficient at one doping is where the Fermi level would lie over 0.5 eV beyond the gap, which wasn't calculated."]}, "run_times": {"this_property": ["r²SCAN single point, 2 runs (8 atoms): 8 s (75 k-points) and 17 s (200 k-points) on 4 vCPUs (AMD EPYC).", "r²SCAN single point with band energies, 4 runs (8 atoms, 5×5×5 k-mesh): from 9 s (bands at 7 k-points) to 25 s (bands at 70 k-points) on 4 vCPUs (AMD EPYC), summing to 57 s.", "r²SCAN+SOC single point with band energies, 5 runs (8 atoms, 75 k-points): from 19 s (bands at 13 k-points) to 53 s (bands at 77 k-points) on 16 vCPUs (AMD EPYC), summing to 2.5 min.", "r²SCAN+SOC single point with band energies, 2 runs (8 atoms, 75 k-points): 41 s (bands at 2 k-points) and 45 s (bands at 5 k-points) on 4 vCPUs (AMD EPYC).", "Gaussian-process model of a hybrid's correction to the bands, 4 runs: 1 to 3 s each on 4 vCPUs (AMD EPYC), summing to 8 s.", "HSE06+SOC single point with band energies, 3 runs (8 atoms, 16 k-points, light settings): from 5.0 min (bands at 12 k-points) to 8.4 min (bands at 18 k-points) on 16 vCPUs (AMD EPYC), summing to 19 min.", "BoltzTraP2, band interpolation and Boltzmann transport (8 atoms, 8 bands, 151 irreducible k-points): 9 s on 4 vCPUs (AMD EPYC).", "BoltzTraP2, band interpolation and search for valleys (8 atoms, 8 bands, 151 irreducible k-points): 11 s on 4 vCPUs (AMD EPYC).", "Together these used 6.1 vCPU-hours."]}}